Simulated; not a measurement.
{"formula": "NaCa2TcH6", "space_group": "Fm-3m", "property": "electric field gradients and quadrupole couplings", "method": {"name": "r²SCAN", "program": "dft", "known_error": "In our tests on 74 crystals, 83 quadrupole couplings of various elements lay typically 10% from the measured ones, and within 25% four times in five, though small ones can be far off."}, "notes": ["The gradients are for atoms at rest. Vzz is the tensor's principal value of largest size. A coupling is the size of eQVzz/h, for the isotope's tabulated quadrupole moment Q (Stone, IAEA, INDC(NDS)-0833, 2021).", "Our tests had no ²H.", "The remaining notes are on the crystal's structure and ground state.", "The gap in r²SCAN is typically 20 to 30% too narrow, by our tests."], "structure": {"cell": {"a": 7.551}, "sites": [["Na", "4a", 0, 0, 0], ["Ca", "8c", 0.25, 0.25, 0.25], ["Tc", "4b", 0.5, 0.5, 0.5], ["H", "24e", 0.268, 0, 0]], "relaxed_in": "r²SCAN", "starting_structure": "a calculated one from the Open Quantum Materials Database"}, "values": {"sites": {"Na": {"Vzz_1e21_V_per_m2": 0.0}, "Ca": {"Vzz_1e21_V_per_m2": 0.0}, "Tc": {"Vzz_1e21_V_per_m2": 0.0}, "H": {"Vzz_1e21_V_per_m2": 1.19, "asymmetry": 0.0, "Vzz_axis": "along ⟨100⟩ (towards a neighbouring Tc)", "isotope": "2H", "quadrupole_coupling_size_MHz": 0.082, "highest_NQR_line_MHz": 0.061}}}, "ground_state": {"method": "r²SCAN", "program": "dft", "energy_above_hull_meV_per_atom": 0, "magnetic_order": "none"}, "notes_on_the_results": {"notes": ["Among the atoms of H, Vzz lies along 3 different directions."]}, "run_times": {"this_property": ["r²SCAN single point with electric field gradients (10 atoms, 7×7×7 k-mesh): 6 s on 4 vCPUs (Intel Xeon)."]}}